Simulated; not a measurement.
{"formula": "CrSO4·3H2O", "space_group": "Cc", "property": "relaxed structure and formation energy", "method": {"name": "r²SCAN+U (U = 1 eV on Cr)", "program": "dft", "known_error": "On oxides and halides with a U in our tests, it missed measured formation enthalpies by 0.03 eV per atom and volumes by 1% on average. Its competing phases and elements may have used any of our builds. Put on one zero, their energies agreed within 0.13 meV per atom in nine of ten, but about one magnetic run in fifty ended in another state."}, "notes": ["The hull is built from a list of measured and predicted phases of these elements, in the same method. Most of those were relaxed by a learned potential and then loosely by DFT, which in a few left the potential's cell as it was.", "The energies of the metals with a U, and of O₂, F₂ and Cl₂, each have a shift that is fitted to measured formation enthalpies.", "The formation energy leaves out zero-point energy, which matters with so much hydrogen.", "A label such as H1 counts that element's sites, in the structure's order.", "The formation energy is relative to Cr's fitted energy, H₂ molecules, orthorhombic S₈ and O₂'s fitted energy.", "Our list of phases has no other structure of this formula, so none was compared.", "Its gap is called direct or indirect in the zone of the magnetic cell, which is twice as large as the crystal's primitive cell and folds its bands.", "In our tests on oxides, the gap in r²SCAN with a U missed measured ones by 0.5 eV on average, and was about as often too wide as too narrow.", "r²SCAN+U can choose the wrong magnetic order, or give one to a crystal that really has none."], "caution": "Some of these results are doubtful; see the notes after them.", "structure": {"cell": {"a": 5.629, "b": 13.271, "c": 7.485, "beta": 95.21}, "sites": [["Cr", "4a", 0, 0.134, 0], ["H", "4a", 0.0863, 0.1051, 0.3567], ["H", "4a", 0.0501, 0.3349, 0.5352], ["H", "4a", 0.1855, 0.3092, 0.7253], ["H", "4a", 0.2341, 0.1977, 0.2926], ["H", "4a", 0.3654, 0.0812, 0.7924], ["H", "4a", 0.3894, 0.0252, 0.9793], ["S", "4a", 0.2387, 0.3832, 0.0808], ["O", "4a", 0.021, 0.4406, 0.1118], ["O", "4a", 0.1685, 0.1321, 0.2562], ["O", "4a", 0.1829, 0.3005, 0.9518], ["O", "4a", 0.1996, 0.3091, 0.595], ["O", "4a", 0.3207, 0.0859, 0.9165], ["O", "4a", 0.3313, 0.3351, 0.2544], ["O", "4a", 0.4208, 0.4506, 0.0158]], "relaxed_in": "r²SCAN+U (U = 1 eV on Cr)", "before_relaxation": {"source": "a measured one from the Crystallography Open Database", "space_group": "Cc", "cell": {"a": 5.706, "b": 13.211, "c": 7.485, "beta": 96.73}, "sites": [["Cr", "4a", 0, 0.1357, 0], ["H", "4a", 0.05, 0.108, 0.32], ["H", "4a", 0.1, 0.308, 0.53], ["H", "4a", 0.204, 0.301, 0.71], ["H", "4a", 0.27, 0.197, 0.26], ["H", "4a", 0.34, 0.093, 0.814], ["H", "4a", 0.37, 0.034, 0.979], ["S", "4a", 0.2312, 0.3863, 0.0806], ["O", "4a", 0.0193, 0.4421, 0.1163], ["O", "4a", 0.1602, 0.1281, 0.2602], ["O", "4a", 0.1688, 0.304, 0.9502], ["O", "4a", 0.2077, 0.3045, 0.5932], ["O", "4a", 0.3118, 0.0878, 0.9173], ["O", "4a", 0.3353, 0.3374, 0.2491], ["O", "4a", 0.4014, 0.4549, 0.0116]]}}, "values": {"formation_energy_eV_per_atom": -1.358, "energy_above_hull_meV_per_atom": 62, "band_gap_eV": 2.5, "gap_is_direct": true, "least_direct_gap_eV": 2.5, "density_g_per_cm3": 2.41, "volume_Å3_per_atom": 9.28, "magnetic_order": "antiferromagnetic", "kind_of_order_is_decided_in_this_method": true, "net_moment_μB_per_formula_unit": 0.0, "dimensions_of_bonding": 3, "is_polar": true, "nearest_neighbours_Å": {"H–O": 0.97, "S–O": 1.48, "Cr–O": 2.03}, "neighbours": {"Cr": "6 O (4 at 2.03 to 2.06 and 2 at 2.48 Å) [CrO₆ octahedron, uneven bonds, angles 81 to 101°]", "H1, H3, H5 and H6": "1 O at 0.99 Å, facing 1 O at 1.63 to 1.74 Å (O–H···O 162 to 174°)", "H2 and H4": "1 O at 0.97 to 0.98 Å, facing 1 O at 1.83 to 1.93 Å (O–H···O 155 to 164°)", "S": "4 O (3 at 1.48 and 1 at 1.50 Å)", "O1": "1 S at 1.48 Å", "O2, O4 and O5": "2 H at 0.97 to 0.99 Å (106 to 108° apart) and 1 Cr at 2.04 to 2.06 Å", "O3 and O7": "1 S at 1.48 Å and 1 Cr at 2.48 Å (S–O–Cr 129 to 138°)", "O6": "1 S at 1.50 Å and 1 Cr at 2.03 Å (S–O–Cr 143°)"}, "lowest_mixture_of_other_formulas": [{"formula": "(H3O)Cr(SO4)2·6H2O", "space_group": "P2_1/c", "share_of_atoms": 0.55, "formation_energy_eV_per_atom": -1.32, "structure_is_from": "the Materials Project"}, {"formula": "Cr3H9S2O15", "space_group": "P1", "share_of_atoms": 0.322, "formation_energy_eV_per_atom": -1.582, "structure_is_by_analogy": true}, {"formula": "Cr(OH)3", "space_group": "R-3", "share_of_atoms": 0.117, "formation_energy_eV_per_atom": -1.577, "structure_is_by_analogy": true}, {"formula": "S", "share_of_atoms": 0.011}], "energy_above_that_mixture_meV_per_atom": 62}, "measured": ["The calculation began from the structure of COD 1539649 (Dahmen et al., Zeitschrift für anorganische und allgemeine Chemie 586, 141, 1990).", "Measured: volume 9.34 Å³/atom (diffraction)."], "notes_on_the_results": {"notes": ["DFT reaches this structure both by itself and after a learned potential has taken the relaxation's first steps. No distortion of lower symmetry was looked for, except any that an order of spins or orbitals brings, so the crystal may be unstable against one.", "Through its 6 O, Cr shares corners with 3 S. Through its 4 O, S shares corners with 3 Cr.", "Occupations of the d shells' natural orbitals, out of 1 for each spin, with U = 1 eV on Cr: Cr, majority 0.99 × 2, 0.98, 0.96, 0.20 and minority 0.15, 0.07, 0.04, 0.03, 0.02.", "The electrons with a U may settle in several states, and this is the lowest that a search found in this cell."]}, "run_times": {"relaxation_and_ground_state": ["The learned potential PET-OMat, first guess at the structure, which DFT may not use (30 atoms): 10 s on 4 vCPUs (Intel Xeon).", "r²SCAN+U single point, 22 runs (spin-polarised): from 9 s (30 atoms, 45 k-points) to 81 s (60 atoms, 80 k-points) on 16 vCPUs (AMD EPYC), summing to 7.0 min.", "r²SCAN+U search for the lowest filling of the orbitals, 3 runs (spin-polarised, light settings): from 43 s (30 atoms, 12 k-points) to 53 s (60 atoms, 6 k-points) on 4 vCPUs (AMD EPYC), summing to 2.4 min.", "r²SCAN+U relaxation, 2 runs (30 atoms, spin-polarised): 22 s (24 k-points, 8 steps) and 40 s (45 k-points, 10 steps) on 16 vCPUs (AMD EPYC).", "r²SCAN+U single point with band energies, 2 runs (60 atoms, 80 k-points, spin-polarised): 78 s (bands at 32 k-points) and 1.7 min (bands at 57 k-points) on 16 vCPUs (AMD EPYC).", "Together these used 3.1 vCPU-hours."]}}